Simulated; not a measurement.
{"formula": "AlAs", "space_group": "F-43m", "property": "the optical frequencies, with the atoms that move in each", "method": {"name": "lattice dynamics at Γ, starting from the crystal as relaxed in OFR2", "program": "VASP 6.6.1", "run_in": "OFR2", "as_run": ["VASP calculated the vibrations at Γ from displacements in OFR2, for the relaxed crystal."], "in_general": "The harmonic frequencies at the zone centre of the primitive cell are calculated in the ground state's own method and magnetic order, for a metal or an insulator. They leave out the longitudinal shift, anharmonicity and the rest of the zone, so they can't show that a crystal is stable. Against 15 or more crystals' measurements, r²SCAN's and HSE06's highest frequency was typically 2 or 3% off, more if soft. Our DFT code gives the force constants, or VASP the forces on displaced atoms, from which our own scripts take them. The scripts impose the crystal's symmetry and the acoustic sum rule, and find the modes."}, "notes": ["VASP calculated the vibrations at Γ from displacements in OFR2, for the relaxed crystal."], "structure": {"cell": {"a": 5.664}, "sites": [["Al", "4a", 0, 0, 0], ["As", "4c", 0.25, 0.25, 0.25]], "relaxed_in": "OFR2", "starting_structure": "a measured one from the Crystallography Open Database"}, "values": {"lowest_optical_vibration_at_Γ_in_cm⁻¹": 356, "highest_vibration_at_Γ_without_the_longitudinal_shift_in_cm⁻¹": 356}, "notes_on_the_results": {"notes": ["Optical vibrations at Γ in cm⁻¹: 356 (×3). Its kinetic energy is 74% Al and 26% As. In a polar crystal these are the transverse frequencies.", "Each element's frequency in cm⁻¹, if one of its atoms moved in every primitive cell, all in step, with the other atoms held, as a root mean square over sites and directions: Al 306 and As 183. The root mean square of all the frequencies at Γ, with the three acoustic ones as zero, is 252 cm⁻¹."]}, "run_times": {"this_calculation": ["VASP, OFR2 forces in one displaced cell for Γ phonons, 4 runs (2 atoms, 7×7×7 k-mesh): 25 to 35 s each on 16 vCPUs, summing to 2.0 min."]}}